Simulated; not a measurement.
{"formula": "KAgMgCl6", "space_group": "C2", "property": "band gap", "method": {"name": "HSE06, without phonons or spin–orbit coupling, but for the values that name the coupling", "program": "dft", "known_error": "In our one test on a compound with trivalent Cu, Ag or Au, the mixed-valent AgO, HSE06's gap was a few tenths of an eV narrower than the measured one, though it often overstates other metals' gaps between d levels."}, "notes": ["HSE06's band edges were sought on its k-mesh, at points where the ground state's bands lie at or near their edges, and where its own levels pointed to a narrower gap. So a place that symmetry doesn't fix is usually taken from those bands, and is only rough.", "Coordinates of k are in the reciprocal axes of the conventional cell."], "structure": {"cell": {"a": 6.871, "b": 10.385, "c": 6.87, "beta": 95.68}, "sites": [["K", "2a", 0, 0, 0], ["Ag", "2b", 0, 0.3158, 0.5], ["Mg", "2b", 0, 0.6714, 0.5], ["Cl", "4c", 0.1289, 0.481, 0.7057], ["Cl", "4c", 0.1767, 0.7928, 0.7505], ["Cl", "4c", 0.1877, 0.1606, 0.6842]], "relaxed_in": "r²SCAN+rVV10", "starting_structure": "a calculated one from the Alexandria database"}, "values": {"band_gap_eV": 1.23, "gap_type": "indirect", "valence_top_at": "zone-boundary point k = (0, 0, 0.5)", "conduction_bottom_at": "near k = (0, 0.57, 0.5)", "least_direct_gap_eV": 1.3, "least_direct_gap_at": "near k = (0, 0.53, 0.5)", "band_gap_with_spin_orbit_eV": 1.22}, "ground_state": {"method": "r²SCAN+rVV10", "program": "dft", "energy_above_hull_meV_per_atom": 84, "band_gap_eV": 0.55, "magnetic_order": "none"}, "notes_on_the_results": {"notes": ["The gap with spin–orbit coupling is HSE06's, less the 0.01 eV that the coupling takes from the gap in r²SCAN on this structure.", "In hindsight, the test on AgO probably shows no error of HSE06's."]}, "run_times": {"this_property": ["HSE06 single point with band energies (9 atoms, 63 k-points, bands at 8 k-points): 31 s on 16 vCPUs (Intel Xeon).", "r²SCAN single point, 2 runs (9 atoms): 13 s (45 k-points) and 32 s (180 k-points) on 4 vCPUs (Intel Xeon).", "r²SCAN single point with band energies (9 atoms, 5×5×5 k-mesh, bands at 165 k-points): 21 s on 16 vCPUs (Intel Xeon).", "r²SCAN single point with band energies, 2 runs (9 atoms, 5×5×5 k-mesh): 25 s (bands at 11 k-points) and 27 s (bands at 25 k-points) on 4 vCPUs (Intel Xeon).", "r²SCAN+SOC single point with band energies (9 atoms, 60 k-points, with a search for the band edges over many further k-points): 46 s on 16 vCPUs (Intel Xeon).", "Together these used 33 vCPU-minutes.", "Of these, the runs added for a study of the band edges with spin–orbit coupling (methods run: r²SCAN, r²SCAN+SOC) used 24 vCPU-minutes.", "A calculation may also rest on runs that weren't added for it."]}}